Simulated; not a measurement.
{"formula": "LaMn10Si2", "space_group": "C2", "property": "altermagnetism and spin splitting", "method": {"name": "r²SCAN", "program": "The DFT code and BoltzTraP2 26.3.1", "known_error": "Its classing of a given order agreed with a second analysis for all 137 antiferromagnets in our tests, and r²SCAN overstated the largest splitting by 40% in the one metal that we set against photoemission (Yang et al., arXiv:2405.12575)."}, "notes": ["These values belong to the calculated collinear order, which may well not be the real one, and another order would have others.", "The remaining notes are on the crystal's structure and ground state.", "A non-collinear magnetic order, of which none was calculated, may be lower.", "r²SCAN can give a metal moments that are too large, or that the real one lacks, and can choose the wrong order.", "r²SCAN's large moments on Mn made several metals' volumes over 5% too large in our tests."], "caution": "The crystal's structure or ground state is in some doubt; see the notes after the results.", "structure": {"cell": {"a": 12.542, "b": 5.006, "c": 8.722, "beta": 134.04}, "sites": [["La", "2a", 0, 0, 0], ["Mn", "4c", 0.0006, 0.9935, 0.6431], ["Mn", "4c", 0.0035, 0.517, 0.2166], ["Mn", "4c", 0.1386, 0.5329, 0.6402], ["Mn", "4c", 0.2385, 0.2521, 0.9881], ["Mn", "4c", 0.2433, 0.2771, 0.4951], ["Si", "4c", 0.2319, 0.5209, 0.2335]], "relaxed_in": "r²SCAN", "starting_structure": "a guess, made by putting other elements into a structure that a learned potential had relaxed, and scaling its cell"}, "values": {"is_altermagnet": true, "largest_spin_moment_within_a_sphere_μB": 3.51, "wave_type": "d", "mean_splitting_in_the_top_1_eV_of_filled_states_eV": 0.085, "mean_splitting_in_the_bottom_1_eV_of_empty_states_eV": 0.067, "largest_splitting_in_those_filled_states_eV": 0.57, "largest_spin_polarisation_of_a_current_percent": 14, "is_clearly_below_other_sorts_of_order": null, "best_other_order_less_best_altermagnet_meV_per_magnetic_atom": 6.3}, "ground_state": {"method": "r²SCAN", "program": "dft", "energy_above_hull_meV_per_atom": 89, "magnetic_order": "antiferromagnetic"}, "notes_on_the_results": {"notes": ["In the calculated order, spins are opposed in all of the Mn1–Mn1 pairs at 2.48 Å and in all of the Mn2–Mn5 pairs at 2.50 Å. An element's sites are numbered as they come in the structure. The real crystal's pattern can be another.", "It is an altermagnet, of d-wave type. No translation or inversion takes one spin's atoms to the other's, but a twofold rotation does. So the two spins' bands are split, with a sign that changes across two surfaces through Γ. Of the orders that were searched, the best that isn't an altermagnet lies 6.3 meV per Mn higher. That compares the best order of each sort on the structure and k-points of the search's rougher runs, and so leaves out what each gains by relaxing. An order that alternates from cell to cell is no altermagnet. For each of the 5 distinct ways to double the cell, the one that is most like this order was also run, with no atom moved from this order's own relaxed structure. The lowest of those, which alternates across the (001) planes, lies 42 meV per Mn higher. The energy that is given for the best other order counts the lowest of the doubled cells too.", "The splittings leave out spin–orbit coupling, and are between each band and the same band of the other spin at its k-point. A mean splitting is over a mesh of 1,009 k-points that is skewed to keep off the planes where symmetry allows no splitting. The largest splitting found in the top 1 eV of the filled states is 0.57 eV, between −1.23 and −0.66 eV from the Fermi level, at the zone-boundary point k = (0.5, 0.5, −0.5). Bands are paired in order of energy, which understates a splitting where they cross. By BoltzTraP2, at 300 K and with one relaxation time for both spins, a current is polarised by up to 14%, one way roughly along [0 3 1] and the other way roughly along [0 3 −1]. Here k is in the reciprocal axes of the conventional cell.", "Its class and wave type belong to the distorted crystal, and can be others in space group Immm, with which the relaxation began.", "The remaining notes are on the crystal's structure and ground state.", "The crystal's relaxation began in space group Immm with 13 atoms in the primitive cell, and didn't keep that symmetry.", "Against the structure on which the magnetic orders were first compared, the lowest one's relaxation strains the crystal by up to 1.4% and shifts atoms by up to 0.12 Å."]}, "run_times": {"this_property": ["r²SCAN single point with band energies (13 atoms, 500 k-points, bands at 504 k-points, spin-polarised): 2.2 min on 16 vCPUs (AMD EPYC).", "BoltzTraP2, band interpolation and Boltzmann transport for one spin (13 atoms, 8 bands, 590 irreducible k-points): 4 s on 16 vCPUs (Intel Xeon).", "r²SCAN single point, 6 runs (spin-polarised): from 44 s (26 atoms, 120 k-points) to 2.1 min (13 atoms, 240 k-points) on 16 vCPUs, summing to 6.5 min.", "Together these used 2.3 vCPU-hours."]}}